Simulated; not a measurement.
{"formula": "LiSiBO4", "space_group": "I-4", "property": "spin–orbit splittings at the band edges", "method": {"name": "r²SCAN with spin–orbit coupling", "program": "dft", "known_error": "In our tests on 11 semiconductors with no atom heavier than tellurium, r²SCAN's split-off energies were typically 5% under the measured ones (in Carrier and Wei, arXiv:cond-mat/0403409), while its gaps are usually too narrow, and its spin splittings have had only one test against measurement (Sakano et al., arXiv:1205.3005)."}, "notes": ["The bands, and so the gap, were made self-consistent with spin–orbit coupling, with no atom moved.", "Coordinates of k are in the reciprocal axes of the conventional cell.", "The remaining notes are on the crystal's structure and ground state.", "The gap in r²SCAN is typically 20 to 30% too narrow, by our tests."], "values": {"r²SCAN_gap_without_the_coupling_eV": 7.4, "r²SCAN_gap_with_the_coupling_eV": 7.4, "valence_top_at": "zone-boundary point k = (0.5, 0, 0.5)", "conduction_bottom_at": "Γ", "valence_spin_splitting_meV": 0, "valence_spin_splitting_coefficient_α_eV_Å": "under 0.05", "conduction_spin_splitting_meV": 0, "conduction_spin_splitting_coefficient_α_eV_Å": "under 0.05"}, "structure": {"cell": {"a": 4.391, "c": 6.829}, "sites": [["Li", "2a", 0, 0, 0], ["Si", "2b", 0, 0, 0.5], ["B", "2c", 0, 0.5, 0.25], ["O", "8g", 0.1552, 0.2719, 0.3719]], "relaxed_in": "r²SCAN", "starting_structure": "a calculated one from the Materials Project"}, "ground_state": {"method": "r²SCAN", "program": "dft", "energy_above_hull_meV_per_atom": 0, "magnetic_order": "none"}, "notes_on_the_results": {"notes": ["Without the coupling, neither edge is a threefold level that lies clear of the other bands, so no split-off energy is given.", "Spins at the valence edge: the band's two branches lie within 1 meV of each other. Near the zone-boundary point k = (0.5, 0, 0.5) they have no splitting that is linear in k, or one with a coefficient under 0.05 eV Å.", "Spins at the conduction edge: the band's two branches lie within 1 meV of each other. Near Γ they have no splitting that is linear in k, or one with a coefficient under 0.05 eV Å."]}, "run_times": {"this_property": ["r²SCAN+SOC single point with band energies (7 atoms, 128 k-points, with a search for the band edges over many further k-points): 7 s on 16 vCPUs (AMD EPYC)."]}}